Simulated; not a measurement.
{"formula": "Cs2SnP2Se6", "space_group": "P2_1/c", "property": "relaxed structure and ground state", "method": {"name": "r²SCAN+D4", "program": "dft", "in_general": "The crystal is relaxed with density functional theory in a plane-wave PAW code, using r²SCAN+D4, with spin. That is r²SCAN, a meta-GGA functional, with the D4 correction for dispersion forces. DFT starts from a learned potential's guess (PET-MAD or PET-OMat) where that lies near the starting structure, and from the starting structure too where the guess goes far. A few collinear magnetic orders are tried wherever a moment survives, and the relaxation keeps the starting symmetry unless such an order lowers it. All this is at 0 K, for perfectly ordered crystals, without zero-point energy, spin–orbit coupling or a Hubbard U. D4 adds an attraction between pairs of atoms, whose strength goes by their elements, their numbers of neighbours and their estimated charges, and a term for triples. For many elements the pairs' strength can change abruptly with the number of neighbours, which put steps of up to 40 meV per atom in the energies of their measured crystals as we scaled the cells. Such steps turned up with Be, Na, Mg, K, Ca, Cr, Mn, Fe, Co, Ni, Rb, Sr, Tc, Ru, Pd, In, Sn, Cs, Ba, Eu, Re, Os, Tl and Pb, though seldom with some of them. Smaller ones, of up to about 7 meV per atom, also turned up with some of the other elements, most often Mo and W."}, "notes": ["The dispersion term of r²SCAN+D4 can change abruptly with an atom's number of neighbours. As we scaled measured crystals' cells, this put steps of up to 7 meV per atom in the energies of some with Sn, and of up to 5 meV per atom in the energies of some with Cs. We didn't check this crystal or its elements' references for such a step. One could make its cell and energy wrong."], "values": {"volume_Å3_per_atom": 33.6, "density_g_per_cm3": 4.13, "formation_energy_eV_per_atom": -0.706, "band_gap_eV": 2.25, "least_direct_gap_eV": 2.25, "magnetic_order": "none"}, "structure": {"cell": {"a": 10.136, "b": 12.876, "c": 11.361, "beta": 94.36}, "sites": [["Cs", "4e", 0.1116, 0.1634, 0.1031], ["Cs", "4e", 0.3427, 0.6549, 0.8414], ["Sn", "4e", 0.2858, 0.0247, 0.7251], ["P", "4e", 0.0162, 0.0406, 0.4131], ["P", "4e", 0.4677, 0.579, 0.4647], ["Se", "4e", -0.0036, 0.5808, 0.7758], ["Se", "4e", 0.1537, 0.6479, 0.1136], ["Se", "4e", 0.2054, 0.1162, 0.4284], ["Se", "4e", 0.2488, 0.5627, 0.4418], ["Se", "4e", 0.464, 0.1965, 0.9115], ["Se", "4e", 0.4585, 0.0941, 0.2098]], "relaxed_in": "r²SCAN+D4", "starting_structure": "a measured one from the Crystallography Open Database", "before_relaxation": {"space_group": "P2_1/c", "cell": {"a": 10.23, "b": 12.99, "c": 10.95, "beta": 94.53}, "sites": [["Cs", "4e", 0.114, 0.1658, 0.0978], ["Cs", "4e", 0.3426, 0.6563, 0.8407], ["Sn", "4e", 0.2774, 0.0184, 0.7303], ["P", "4e", 0.022, 0.0396, 0.4123], ["P", "4e", 0.4707, 0.5792, 0.4663], ["Se", "4e", 0.0004, 0.5792, 0.7695], ["Se", "4e", 0.1366, 0.6526, 0.1178], ["Se", "4e", 0.2126, 0.1068, 0.4346], ["Se", "4e", 0.2551, 0.5718, 0.4591], ["Se", "4e", 0.4426, 0.1911, 0.9076], ["Se", "4e", 0.4643, 0.094, 0.217]]}}, "measured": ["Measured at 293 K: a = 10.230 Å, b = 12.990 Å, c = 10.950 Å and β = 94.53° (Haynes et al., Journal of the American Chemical Society, 2017; COD 4131436). The relaxed volume is 1.9% larger. In the measured cell, the relaxed fractional coordinates put every atom within 0.24 Å of its measured place. One Cs atom's nearest Sn in the measured crystal lies at 4.40 Å, and in the relaxed one those two lie 4.24 Å apart. Either the calculation or the measurement may be at fault, since published coordinates are often much less sure than the cell."], "notes_on_the_results": {"notes": ["Relaxed Cs₂SnP₂Se₆: space group P2_1/c, 44 atoms in the primitive cell, 33.60 Å³ per atom, 4.13 g/cm³", "Neighbours: Cs1 has 11 Se at 3.63 to 4.49 Å [1 more Se at 5.14 Å]. Cs2 has 9 Se at 3.64 to 4.01 Å [1 more Se at 4.72 Å]. Sn has 5 Se (4 at 2.76 to 3.05 and 1 at 3.47 Å) [1 more Se at 3.60 Å]. P1 and P2 have 3 Se at 2.14 to 2.22 Å and 1 P at 2.27 to 2.28 Å. Se1 has 1 P at 2.21 Å, 1 Sn at 2.95 Å (P–Se–Sn 82°) and 4 Cs (3 at 3.66 to 3.93 and 1 at 4.49 Å). Se2 has 1 P at 2.21 Å, 1 Sn at 2.84 Å (P–Se–Sn 85°) and 4 Cs at 3.76 to 4.35 Å. Se3 has 1 P at 2.15 Å and 3 Cs (1 at 3.63, 1 at 3.79 and 1 at 3.91 Å). Se4 and Se6 have 1 P at 2.18 to 2.22 Å, 1 Sn at 2.76 to 3.05 Å (P–Se–Sn 80 to 87°) and 3 Cs at 3.74 to 3.95 Å. Se5 has 1 P at 2.14 Å, 1 Sn at 3.47 Å and 3 Cs (1 at 3.64, 1 at 3.81 and 1 at 4.34 Å). The shortest Sn–P distance is 3.44 Å and Cs–P 3.88 Å.", "Formation energy: −0.706 eV per atom, from bcc Cs (space group Im-3m), grey Sn (space group Fd-3m), black P (space group Cmce; measured enthalpies usually start from red P or else from white P, which lies higher) and trigonal Se (space group P3_121).", "Magnetism: no moments survive from a start with parallel spins.", "Band gap (r²SCAN+D4): 2.25 eV, direct, at Γ."]}, "run_times": {"this_calculation": ["The learned potential PET-MAD, first guess at the structure, which DFT may not use (44 atoms): 12 s on 4 vCPUs (AMD EPYC).", "r²SCAN+D4 single point, 2 runs (44 atoms): 59 s (8 k-points, spin-polarised) and 71 s (36 k-points) on 16 vCPUs (AMD EPYC).", "r²SCAN+D4 relaxation (44 atoms, 8 k-points, 10 steps): 56 s on 16 vCPUs (AMD EPYC).", "r²SCAN+D4 single point with band energies, 3 runs (44 atoms, 8 k-points): from 22 s (bands at 10 k-points) to 54 s (bands at 20 k-points) on 16 vCPUs, summing to 1.9 min.", "Together these used 81 vCPU-minutes."]}}